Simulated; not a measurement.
{"material": "amorphous Tm₀.₈Y₀.₂O₁.₅ on monolayer WS₂", "family": "amorphous insulators on monolayer channels", "design": {"channel": "WS2", "host": "Tm", "guest": "Y", "share": 0.2, "nitrogen": 0}, "what": "one periodic stack of partly crystallised Tm₀.₈Y₀.₂O₁.₅ and monolayer WS₂, with two interfaces", "formula": "Tm35W12Y9H8O70S24", "method": "A stack is periodic, with one perfect trigonal prismatic sheet of 12 formula units between the two faces of a film of the insulator. The film was melted and quenched alone by the learned potential PET-MAD, with every mass set to 25 u, and four hydrogens on each face, which extra anions balance (two H₂O in an oxide). Restraints kept it within 21 Å, the anions apart, and each hydrogen on an anion near its face. That potential, with D3's dispersion, laid the sheet on the film and set the stack's height. Then r²SCAN+rVV10 relaxed its atoms for up to about eight steps at Γ, and r²SCAN at one other k-point lined up the sheet and the film's middle by the potentials at their atoms. The insulator's edges are medians over 6 cells of the glass alone, which PET-MAD quenched and r²SCAN relaxed. They are from PBE0 with 1/ε∞ of exact exchange, in one snapshot of PET-MAD's zero-point and 300 K vibrations. The sheet is cut from the 2H crystal, as r²SCAN+rVV10 relaxes that. Its edges are the free sheet's in HSE06, each moved as spin–orbit coupling moves r²SCAN's. The code is our DFT code, but for the crystal, the spin–orbit shifts and the glass's ε∞, which are VASP's.", "check_against_measurements": {"summary": "This method failed its check, against 20 barriers for holes by photoemission on MoS₂ and WS₂ of one or more layers. A change of insulator was 1.31 eV off (root mean square), where 0.5 was allowed and predicting no change gives 1.28. The values were 1.0 eV off, and the worst, one each of TiO₂ and ZnO, 2.5 eV. Three changes of channel on silica were 0.95 eV off, against 0.57. Six conduction edges by internal photoemission were from 0.4 eV too low to 1.4 eV too high. These figures are from before hydrogen was tethered to the anions in the melt. The channel's gap, which the barrier for electrons subtracts, is unchecked, as are the density, the permittivity and the bonds.", "properties": {}}, "known_limit": "Where our DFT code holds a lanthanide's 4f shell in the core, it uses pslibrary's PAW files with an added f projector. That projector was set by agreement with VASP, so a repeat in VASP isn't wholly independent.", "caveats": ["The barriers rest on the dipoles of the film's faces, which the potential and the assumed amount of hydrogen set, and the standard errors leave that out. The potential feels no long-range field, and nothing keeps a film unpolarised. So a stack's barriers are for the film's middle, between faces whose own can differ by 2 eV. An insulator that is grown on a sheet may meet it quite differently, and its screening of the sheet's gap isn't included.", "A stack has a gap if r²SCAN gives it over 0.3 eV at its one k-point. The others are averaged in, and the mean is unsound if they are the majority.", "The learned potential treated Tm as Lu. DFT has Tm with its 4f shell in the core, so the edges leave out any 4f levels.", "By our own rule, a cell is partly crystallised if its cations' strongest Bragg peak is over half a perfect crystal's. Glassy ones have 0.15 to 0.4 of it, and some lie between.", "The hybrid's gaps of these glasses can miss those of real films by about 2 eV either way. Silica's is 9.9 eV against a measured 8.9 (Afanas'ev and Stesmans, 2000).", "The quick quench leaves defects in some films, such as molecules of water, or silicon with under four anions."], "this_stack": {"electron_barrier_ev": 2.77, "hole_barrier_ev": 0.838, "r2scan_gap_at_one_k_point_ev": 1.723}, "mean_of_all_stacks": {"electron_barrier_ev": 3.063, "hole_barrier_ev": 0.546, "percent_with_a_gap": 100.0}, "partly_crystallised": true, "strongest_bragg_peak_of_the_cations": 0.621, "closest_pair_across_without_hydrogen": {"atoms": "S–O", "angstrom": 2.75}, "hydrogens_on_no_anion": 0, "oxygens_with_two_or_more_hydrogens": 0, "quench_ps": 14.1, "structure_from_learned_potential": {"lattice_angstrom": [[10.97, 0.0, 0.0], [-5.485, 9.5, 0.0], [0.0, 0.0, 23.64]], "sites_fractional": [["W", 0.1584, 0.6737, 0.0543], ["S", 0.8286, 0.343, 0.9878], ["S", 0.8256, 0.3423, 0.1189], ["W", 0.3254, 0.0079, 0.0523], ["S", 0.9949, 0.6745, 0.9865], ["S", 0.9916, 0.676, 0.1191], ["W", 0.1606, 0.1753, 0.0518], ["S", 0.8279, 0.8432, 0.9843], ["S", 0.8261, 0.8415, 0.1172], ["W", 0.3273, 0.5087, 0.0522], ["S", 0.9932, 0.1769, 0.9868], ["S", 0.9935, 0.1741, 0.1183], ["W", 0.4942, 0.8417, 0.0525], ["S", 0.1594, 0.5092, 0.9878], ["S", 0.161, 0.5076, 0.1196], ["W", 0.4938, 0.3441, 0.0514], ["S", 0.161, 0.0081, 0.9852], ["S", 0.1599, 0.0088, 0.1178], ["W", 0.6603, 0.6759, 0.0503], ["S", 0.3263, 0.3424, 0.9853], ["S", 0.3275, 0.3418, 0.1179], ["W", 0.8264, 0.0082, 0.0518], ["S", 0.4921, 0.6758, 0.9851], ["S", 0.4952, 0.6757, 0.1177], ["W", 0.6606, 0.1752, 0.0526], ["S", 0.3232, 0.8374, 0.9888], ["S", 0.328, 0.8433, 0.1191], ["W", 0.8264, 0.5096, 0.0525], ["S", 0.4942, 0.1772, 0.9867], ["S", 0.4921, 0.1751, 0.1167], ["W", 0.9934, 0.8421, 0.0515], ["S", 0.6613, 0.5084, 0.9847], ["S", 0.6596, 0.5112, 0.1169], ["W", 0.994, 0.3423, 0.0536], ["S", 0.6595, 0.0091, 0.986], ["S", 0.6605, 0.0087, 0.1182], ["O", 0.3365, 0.4689, 0.7841], ["Tm", 0.4953, 0.8718, 0.8246], ["Tm", 0.9068, 0.035, 0.4468], ["O", 0.6179, 0.3487, 0.3615], ["Tm", 0.5936, 0.1482, 0.7098], ["Tm", 0.3468, 0.1447, 0.6014], ["O", 0.7363, 0.2756, 0.861], ["Tm", 0.2414, 0.2653, 0.83], ["O", 0.1803, 0.8233, 0.7658], ["O", 0.6169, 0.0704, 0.5383], ["Tm", 0.6812, 0.5682, 0.3398], ["O", 0.3982, 0.3806, 0.3985], ["O", 0.6926, 0.5924, 0.4304], ["O", 0.9716, 0.5405, 0.6079], ["O", 0.2448, 0.0346, 0.3679], ["Tm", 0.3297, 0.4914, 0.3283], ["O", 0.7823, 0.4271, 0.4966], ["Tm", 0.2118, 0.6601, 0.4471], ["O", 0.7201, 0.9547, 0.8239], ["Tm", 0.0105, 0.2454, 0.3283], ["Tm", 0.8881, 0.7347, 0.6936], ["O", 0.7696, 0.1146, 0.414], ["Tm", 0.3811, 0.2393, 0.3328], ["Tm", 0.7624, 0.1221, 0.6018], ["O", 0.4921, 0.4662, 0.2826], ["Tm", 0.9099, 0.6529, 0.4415], ["O", 0.0782, 0.2415, 0.7633], ["O", 0.1889, 0.7599, 0.3754], ["O", 0.8075, 0.1727, 0.7347], ["O", 0.525, 0.337, 0.5757], ["Tm", 0.0346, 0.5956, 0.3231], ["O", 0.1198, 0.3677, 0.865], ["O", 0.6087, 0.7249, 0.3494], ["O", 0.9658, 0.9336, 0.7444], ["O", 0.5609, 0.9563, 0.656], ["O", 0.2235, 0.1772, 0.5125], ["O", 0.4683, 0.3638, 0.8497], ["O", 0.1, 0.8423, 0.6648], ["Tm", 0.8967, 0.2079, 0.8213], ["Tm", 0.7769, 0.8187, 0.564], ["O", 0.5068, 0.9346, 0.3616], ["O", 0.2794, 0.7157, 0.8538], ["O", 0.0518, 0.2631, 0.4184], ["O", 0.1659, 0.518, 0.6972], ["Tm", 0.3338, 0.9275, 0.3232], ["O", 0.972, 0.4333, 0.7937], ["O", 0.9882, 0.2658, 0.6375], ["O", 0.4799, 0.0223, 0.7774], ["O", 0.997, 0.074, 0.8579], ["O", 0.2068, 0.2659, 0.3084], ["O", 0.4382, 0.994, 0.8836], ["O", 0.1594, 0.1378, 0.6588], ["Tm", 0.7542, 0.4436, 0.5855], ["Y", 0.3016, 0.8228, 0.6957], ["Tm", 0.7003, 0.9639, 0.3365], ["O", 0.5535, 0.7323, 0.5944], ["O", 0.7228, 0.8588, 0.4816], ["Y", 0.1734, 0.8415, 0.8536], ["Y", 0.9303, 0.4054, 0.6987], ["O", 0.0036, 0.9024, 0.4333], ["Y", 0.5573, 0.0266, 0.449], ["O", 0.3237, 0.568, 0.41], ["O", 0.9999, 0.9178, 0.5551], ["Tm", 0.0319, 0.9103, 0.3456], ["O", 0.6311, 0.3297, 0.7669], ["Tm", 0.9154, 0.3303, 0.4644], ["Tm", 0.2497, 0.3651, 0.6973], ["Y", 0.2534, 0.377, 0.4675], ["Tm", 0.203, 0.029, 0.733], ["O", 0.4729, 0.5125, 0.5011], ["Tm", 0.2165, 0.9956, 0.4712], ["Tm", 0.4921, 0.1862, 0.8352], ["O", 0.1226, 0.4702, 0.506], ["O", 0.9149, 0.0128, 0.3492], ["Tm", 0.4847, 0.509, 0.5909], ["Y", 0.5571, 0.368, 0.4595], ["O", 0.762, 0.6412, 0.6099], ["Tm", 0.5249, 0.4603, 0.765], ["O", 0.9262, 0.7131, 0.8456], ["Tm", 0.6707, 0.2626, 0.2893], ["O", 0.9025, 0.6913, 0.352], ["O", 0.8644, 0.5545, 0.7265], ["O", 0.4243, 0.8029, 0.4787], ["O", 0.7322, 0.2813, 0.6404], ["O", 0.2565, 0.7207, 0.608], ["Tm", 0.094, 0.779, 0.5806], ["Tm", 0.5481, 0.6847, 0.4401], ["O", 0.1326, 0.8129, 0.2724], ["O", 0.1006, 0.7499, 0.4909], ["Tm", 0.8458, 0.8548, 0.8193], ["Y", 0.4544, 0.865, 0.5684], ["Tm", 0.9434, 0.096, 0.7026], ["Y", 0.066, 0.1455, 0.5776], ["O", 0.251, 0.0663, 0.828], ["O", 0.2978, 0.966, 0.555], ["O", 0.3418, 0.2563, 0.7443], ["O", 0.4191, 0.7457, 0.7478], ["O", 0.2623, 0.3878, 0.5975], ["O", 0.3797, 0.0603, 0.6752], ["O", 0.4415, 0.1353, 0.4523], ["Y", 0.579, 0.7605, 0.6906], ["Tm", 0.206, 0.5519, 0.7945], ["O", 0.1307, 0.4716, 0.307], ["Tm", 0.141, 0.4977, 0.5979], ["O", 0.4522, 0.1207, 0.2827], ["O", 0.7025, 0.7005, 0.753], ["O", 0.9093, 0.1597, 0.5252], ["O", 0.4739, 0.5223, 0.6817], ["O", 0.6147, 0.3576, 0.2211], ["O", 0.7949, 0.1596, 0.2915], ["O", 0.8209, 0.9622, 0.6325], ["O", 0.8369, 0.4907, 0.2756], ["Tm", 0.8283, 0.4973, 0.8128], ["O", 0.9786, 0.5071, 0.4083], ["H", 0.5247, 0.4328, 0.2499], ["H", 0.5383, 0.2857, 0.1996], ["H", 0.1205, 0.8187, 0.2324], ["H", 0.8092, 0.4899, 0.2367], ["H", 0.1309, 0.4089, 0.9019], ["H", 0.4485, 0.9846, 0.9232], ["H", 0.7471, 0.2778, 0.9017], ["H", 0.9896, 0.0732, 0.8986]]}, "structure_after_r2scan": {"lattice_angstrom": [[10.97, 0.0, 0.0], [-5.485, 9.5, 0.0], [0.0, 0.0, 23.64]], "sites_fractional": [["W", 0.1156, 0.6693, 0.0612], ["S", 0.7835, 0.3376, 0.9953], ["S", 0.783, 0.3364, 0.127], ["W", 0.2825, 0.0035, 0.0597], ["S", 0.9497, 0.6697, 0.9944], ["S", 0.9493, 0.6707, 0.1274], ["W", 0.1169, 0.1705, 0.0602], ["S", 0.784, 0.838, 0.9936], ["S", 0.7828, 0.836, 0.1268], ["W", 0.2833, 0.5038, 0.0602], ["S", 0.9495, 0.1705, 0.9942], ["S", 0.951, 0.1705, 0.1273], ["W", 0.4497, 0.8367, 0.0603], ["S", 0.1159, 0.5038, 0.9945], ["S", 0.1169, 0.5031, 0.1275], ["W", 0.4505, 0.3382, 0.0601], ["S", 0.1158, 0.003, 0.9934], ["S", 0.1169, 0.0038, 0.1266], ["W", 0.6165, 0.6704, 0.0596], ["S", 0.2834, 0.3372, 0.9935], ["S", 0.2836, 0.3373, 0.1267], ["W", 0.7841, 0.0039, 0.061], ["S", 0.4494, 0.6706, 0.9934], ["S", 0.4502, 0.6702, 0.1266], ["W", 0.6161, 0.1703, 0.0608], ["S", 0.2803, 0.8344, 0.9944], ["S", 0.2835, 0.8377, 0.1268], ["W", 0.7823, 0.5039, 0.061], ["S", 0.4506, 0.172, 0.9937], ["S", 0.4478, 0.1693, 0.1256], ["W", 0.9498, 0.8369, 0.0603], ["S", 0.6173, 0.5041, 0.9933], ["S", 0.6158, 0.5049, 0.1266], ["W", 0.9504, 0.337, 0.0609], ["S", 0.6186, 0.004, 0.9949], ["S", 0.6162, 0.0033, 0.1273], ["O", 0.3495, 0.4748, 0.7832], ["Tm", 0.5105, 0.8802, 0.8227], ["Tm", 0.9157, 0.0285, 0.4445], ["O", 0.6436, 0.3479, 0.357], ["Tm", 0.6089, 0.1569, 0.7089], ["Tm", 0.3619, 0.1474, 0.5974], ["O", 0.7541, 0.2841, 0.8611], ["Tm", 0.2515, 0.2699, 0.8286], ["O", 0.2011, 0.8269, 0.7633], ["O", 0.6296, 0.0794, 0.5329], ["Tm", 0.6755, 0.5589, 0.344], ["O", 0.445, 0.4121, 0.3944], ["O", 0.7061, 0.5974, 0.4349], ["O", 0.9895, 0.5467, 0.6059], ["O", 0.2466, 0.0131, 0.3652], ["Tm", 0.3491, 0.4911, 0.3242], ["O", 0.7973, 0.4292, 0.4943], ["Tm", 0.2216, 0.6573, 0.442], ["O", 0.7364, 0.9624, 0.8238], ["Tm", 0.0272, 0.2398, 0.3257], ["Tm", 0.9034, 0.7406, 0.6905], ["O", 0.7767, 0.109, 0.4116], ["Tm", 0.3999, 0.2267, 0.3452], ["Tm", 0.7726, 0.1223, 0.5992], ["O", 0.5119, 0.4723, 0.2771], ["Tm", 0.9188, 0.6433, 0.4388], ["O", 0.0909, 0.2474, 0.7621], ["O", 0.203, 0.7483, 0.3666], ["O", 0.8201, 0.1775, 0.7325], ["O", 0.5411, 0.3422, 0.5689], ["Tm", 0.0412, 0.5814, 0.3186], ["O", 0.1307, 0.3735, 0.8652], ["O", 0.6104, 0.7228, 0.3485], ["O", 0.9846, 0.9391, 0.7432], ["O", 0.5728, 0.9615, 0.6521], ["O", 0.2353, 0.1805, 0.5068], ["O", 0.4779, 0.3693, 0.8505], ["O", 0.1171, 0.8475, 0.6619], ["Tm", 0.9104, 0.213, 0.8193], ["Tm", 0.7933, 0.8236, 0.5612], ["O", 0.5199, 0.9506, 0.3548], ["O", 0.2966, 0.7221, 0.8541], ["O", 0.0582, 0.2563, 0.4165], ["O", 0.1832, 0.5257, 0.6941], ["Tm", 0.3384, 0.9184, 0.3133], ["O", 0.9878, 0.4387, 0.7908], ["O", 0.0006, 0.2695, 0.6344], ["O", 0.4966, 0.0341, 0.7777], ["O", 0.0125, 0.0816, 0.8575], ["O", 0.2301, 0.2639, 0.317], ["O", 0.4506, 0.0014, 0.8865], ["O", 0.1697, 0.1404, 0.6576], ["Tm", 0.7723, 0.4486, 0.5835], ["Y", 0.3181, 0.8262, 0.6905], ["Tm", 0.7095, 0.9608, 0.334], ["O", 0.5681, 0.7374, 0.5915], ["O", 0.73, 0.8591, 0.4807], ["Y", 0.1907, 0.8484, 0.8498], ["Y", 0.9475, 0.4107, 0.696], ["O", 0.0069, 0.8898, 0.4295], ["Y", 0.5632, 0.0363, 0.4424], ["O", 0.331, 0.5635, 0.4064], ["O", 0.0187, 0.9252, 0.5511], ["Tm", 0.033, 0.8943, 0.3413], ["O", 0.6458, 0.3381, 0.7674], ["Tm", 0.9245, 0.3241, 0.4618], ["Tm", 0.265, 0.3693, 0.6955], ["Y", 0.2634, 0.3763, 0.4612], ["Tm", 0.221, 0.0349, 0.7305], ["O", 0.4746, 0.5129, 0.5005], ["Tm", 0.2198, 0.992, 0.4671], ["Tm", 0.5054, 0.1938, 0.8355], ["O", 0.1349, 0.4651, 0.5028], ["O", 0.9245, 0.0073, 0.3467], ["Tm", 0.5006, 0.5149, 0.5898], ["Y", 0.5701, 0.3767, 0.466], ["O", 0.7754, 0.6441, 0.6071], ["Tm", 0.5396, 0.4702, 0.7649], ["O", 0.9443, 0.7209, 0.8451], ["Tm", 0.6857, 0.2577, 0.2849], ["O", 0.9015, 0.6714, 0.3476], ["O", 0.88, 0.56, 0.7236], ["O", 0.4373, 0.8103, 0.4717], ["O", 0.7463, 0.2855, 0.6385], ["O", 0.2742, 0.7265, 0.6028], ["Tm", 0.1101, 0.7826, 0.577], ["Tm", 0.5541, 0.6839, 0.4392], ["O", 0.1272, 0.8023, 0.2672], ["O", 0.1131, 0.7504, 0.4869], ["Tm", 0.8621, 0.8602, 0.817], ["Y", 0.471, 0.8688, 0.5619], ["Tm", 0.9591, 0.1004, 0.7002], ["Y", 0.0839, 0.1538, 0.5744], ["O", 0.2655, 0.0717, 0.8271], ["O", 0.3145, 0.971, 0.5493], ["O", 0.358, 0.2626, 0.7434], ["O", 0.4373, 0.7561, 0.7458], ["O", 0.2779, 0.3883, 0.5978], ["O", 0.3954, 0.0662, 0.672], ["O", 0.4465, 0.1514, 0.4402], ["Y", 0.5976, 0.7714, 0.6873], ["Tm", 0.2224, 0.562, 0.7915], ["O", 0.1455, 0.4628, 0.3026], ["Tm", 0.1577, 0.5014, 0.5945], ["O", 0.4582, 0.1245, 0.2809], ["O", 0.7195, 0.7082, 0.7519], ["O", 0.918, 0.1522, 0.5235], ["O", 0.4902, 0.5312, 0.681], ["O", 0.6132, 0.3386, 0.214], ["O", 0.8084, 0.1516, 0.2867], ["O", 0.8286, 0.9585, 0.633], ["O", 0.8684, 0.4649, 0.2594], ["Tm", 0.8453, 0.5035, 0.8099], ["O", 0.9929, 0.5012, 0.4055], ["H", 0.541, 0.4323, 0.2463], ["H", 0.5189, 0.2578, 0.2159], ["H", 0.1031, 0.8016, 0.2281], ["H", 0.8288, 0.4862, 0.2272], ["H", 0.1428, 0.4241, 0.8999], ["H", 0.4622, 0.9826, 0.9251], ["H", 0.7644, 0.2867, 0.9017], ["H", 0.0046, 0.08, 0.8982]]}, "definitions": "The barrier for holes is the channel's valence edge less the insulator's, and that for electrons is the insulator's conduction edge less the channel's. By our own rule, the glass's valence edge passes over one filled level for every 20 anions, which in oxides usually puts it 0.2 to 0.7 eV under the highest, and with nitrogen can put it further. Its conduction edge passes over up to as many empty levels that are spread over fewer than ten atoms.", "run_times": ["r²SCAN and HSE06 on the channel in our DFT code, 2 runs (3 to 12 atoms): 22 to 28 s each on 16 vCPUs (AMD EPYC, Intel Xeon).", "melt, quench and vibrations of the glass with PET-MAD, 6 runs (100 atoms): 1,908 to 2,593 s each on 4 vCPUs (AMD EPYC).", "r²SCAN relaxation of the glass in our DFT code, 6 runs (100 atoms): 196 to 420 s each on 16 vCPUs (AMD EPYC).", "levels of the glass in our DFT code, once with HSE06 and twice with dielectric-dependent PBE0, 6 runs (100 atoms): 284 to 430 s each on 16 vCPUs (AMD EPYC, Intel Xeon).", "melt and quench of the film with PET-MAD, 16 runs (122 atoms): 1,305 to 2,441 s each on 4 vCPUs (AMD EPYC).", "relaxation of the sheet on the film with PET-MAD and D3, 16 runs (158 atoms): 362 to 677 s each on 4 vCPUs (AMD EPYC, Intel Xeon).", "r²SCAN+rVV10 relaxation of the stack in our DFT code, 16 runs (158 atoms): 66 to 183 s each on 16 vCPUs (AMD EPYC, Intel Xeon)."]}